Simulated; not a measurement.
{"formula": "Fe3Ga2", "space_group": "R-3m", "property": "surface energy and work function", "of": {"face": "(1 0 -1 1)", "termination": "Ga, with Fe at 0.72 Å beneath it as cut"}, "method": {"name": "r²SCAN on a slab", "program": "dft", "known_error": "In our r²SCAN tests on four faces of Fe and Ni, work functions were 0.25 to 1.0 eV too low, and Fe's mean surface energy matched measurement; other magnets' are untested."}, "notes": ["The slab was started in the crystal's magnetic order, and no other was tried at the face.", "The surface stress is rough: in our test on one face of a metal, it went from 0.8 to 1.9 N/m with the mesh and the thickness.", "The moments are sizes, for each element's outermost atoms, however deep those lie. Each is within a sphere whose radius is about 0.4 of its atom's shortest bond, so a change in that bond at the face changes the value by that alone.", "The cut breaks 43.6 Fe–Ga (2.53 to 2.88 Å), 16.3 Ga–Ga (2.58 to 2.93 Å) and 5.4 Fe–Fe (2.47 Å) bonds per nm², for the two new faces together.", "The slab is bare and stoichiometric. A learned potential (PET-OMat) chose its cut and starting positions, from which r²SCAN relaxed it. A reconstruction may have been missed, and no other thickness was tried.", "The remaining notes are on the crystal's structure and ground state.", "r²SCAN puts the magnetic metals Cr, Fe and Co too low in energy beside many of their compounds, so one that has been made can seem unstable, most of all where that element is among its competing phases.", "r²SCAN can give a metal moments that are too large, or that the real one lacks, and can choose the wrong order."], "caution": "Some of these results are doubtful; see the notes after them.", "values": {"surface_energy_J_per_m2": 1.6, "work_function_eV": 4.3, "tensile_surface_stress_averaged_over_directions_N_per_m": 2.3, "outer_atoms_move_out_from_slab_middle_A": {"Ga": -0.12}, "moment_within_spheres_of_topmost_atoms_μB": {"Fe": 3.04}, "their_moment_within_spheres_in_the_crystal_μB": {"Fe": 2.7}}, "structure": {"cell": {"a": 4.134, "c": 12.832}, "sites": [["Fe", "3a", 0, 0, 0], ["Fe", "6c", 0, 0, 0.1918], ["Ga", "6c", 0, 0, 0.3993]], "relaxed_in": "r²SCAN", "starting_structure": "a calculated one from the Alexandria database", "slab": {"atoms": 20, "thickness_A": 13.8, "surface_cell": {"a": 4.13, "b": 4.9, "gamma": 115.0}}}, "ground_state": {"method": "r²SCAN", "program": "dft", "energy_above_hull_meV_per_atom": 50, "magnetic_order": "ferromagnetic"}, "notes_on_the_results": {"notes": ["The crystal itself has a stress across the face that comes to 0.7 N/m, so the surface stress may be off by about as much."]}, "run_times": {"this_property": ["The learned potential PET-OMat, first guess at the structure, which DFT may not use (5 atoms): 9 s on 4 vCPUs (AMD EPYC).", "The learned potential PET-OMat, screening and relaxations of candidate slabs, 3 runs (at most 96 atoms): from 24 s (1 face) to 3.0 min (15 faces) on 16 vCPUs, summing to 3.9 min.", "r²SCAN relaxation in a fixed cell, 3 runs (spin-polarised, cell with vacuum, 5 steps): from 62 s (30 atoms, 54 k-points) to 96 s (20 atoms, 81 k-points) on 16 vCPUs, summing to 3.7 min.", "r²SCAN single point, 6 runs (spin-polarised): from 55 s (5 atoms, 3,584 k-points) to 98 s (10 atoms, 1,792 k-points) on 16 vCPUs (AMD EPYC), summing to 7.1 min.", "Together these used 3.9 vCPU-hours.", "These runs were for 3 cuts of its faces together."]}}